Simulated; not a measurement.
{"formula": "Ru2TaSn", "space_group": "I4/mmm", "property": "electric field gradients and quadrupole couplings", "method": {"name": "r²SCAN", "program": "dft", "known_error": "In our tests on 74 crystals, 83 quadrupole couplings of various elements lay typically 10% from the measured ones, and within 25% four times in five, though small ones can be far off."}, "notes": ["The gradients are for atoms at rest. Vzz is the tensor's principal value of largest size. A coupling is the size of eQVzz/h, for the isotope's tabulated quadrupole moment Q (Stone, IAEA, INDC(NDS)-0833, 2021).", "Spin–orbit coupling is left out, which can move the gradients at and beside Ta and Sn. In our tests it moved some heavy elements' by next to nothing, and Bi's in Bi₂Se₃ by over half."], "caution": "Some of these results are doubtful; see the notes after them.", "values": {"sites": {"Ru": {"Vzz_1e21_V_per_m2": 1.29, "asymmetry": 0.0, "Vzz_axis": "along c", "isotope": "101Ru", "quadrupole_coupling_size_MHz": 14.4, "highest_NQR_line_MHz": 4.32}, "Ta": {"Vzz_1e21_V_per_m2": -2.8, "asymmetry": 0.0, "isotope": "181Ta", "quadrupole_coupling_size_MHz": 215, "highest_NQR_line_MHz": 46.0}, "Sn": {"Vzz_1e21_V_per_m2": 1.63, "asymmetry": 0.0}}}, "structure": {"cell": {"a": 4.294, "c": 6.925}, "sites": [["Ru", "4d", 0, 0.5, 0.25], ["Ta", "2a", 0, 0, 0], ["Sn", "2b", 0, 0, 0.5]], "relaxed_in": "r²SCAN", "starting_structure": "a calculated one from the Open Quantum Materials Database"}, "ground_state": {"method": "r²SCAN", "program": "dft", "energy_above_hull_meV_per_atom": 0, "magnetic_order": "none"}, "notes_on_the_results": {"notes": ["By Löwdin's projections, Ru's d orbitals hold 7.53 electrons, and dxy + dx²−y² − (dxz + dyz)/2 − dz² is −0.12, with z along the axis of Vzz. These counts move charge from anions to cations, so they compare only between sites with like neighbours, and to about 0.03 electron. A positive imbalance makes Vzz more positive, but uneven p orbitals, which aren't counted, often outweigh it.", "At Ta and Sn, a coarser mesh of k-points may change the gradient by up to a quarter, or by 0.04 × 10²¹ V/m² where it is small."]}, "run_times": {"this_property": ["r²SCAN single point with electric field gradients (4 atoms, 16,000 k-points): 15 s on 16 vCPUs (AMD EPYC).", "r²SCAN single point with electric field gradients (4 atoms, 19×19×19 k-mesh): 24 s on 4 vCPUs (AMD EPYC).", "r²SCAN single point (4 atoms, 3,456 k-points): 21 s on 4 vCPUs (AMD EPYC).", "Together these used 7.0 vCPU-minutes."]}}